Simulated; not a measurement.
{"formula": "Ba2BiO4", "space_group": "P1", "property": "point defect", "of": {"defect": "C on O's site", "site": ["O", "1a", 0.1678, 0.1463, 0.8376]}, "method": {"name": "HSE06 supercell at one k-point, with the atoms held where r²SCAN left them after a search in PBEsol, and corrected for its size", "program": "VASP 6.6.1, with our DFT code for the band gap and the permittivities, and pydefect 0.10.1 for the correction", "known_error": "Only two deep acceptors' levels were checked, which were 0.06 and 0.13 eV deeper than measured."}, "caution": "Some of these results are doubtful; see the notes after them.", "values": {"host_band_gap_eV": 0.66, "stable_charges": [0], "further_charges_may_be_stable": true, "transition_levels": []}, "structure": {"cell": {"a": 6.223, "b": 6.202, "c": 14.113, "alpha": 102.58, "beta": 102.72, "gamma": 90.15}, "sites": [["Ba", "1a", 0, 0, 0], ["Ba", "1a", 0.0765, 0.5949, 0.2049], ["Ba", "1a", 0.2571, 0.7192, 0.4988], ["Ba", "1a", 0.3608, 0.33, 0.7046], ["Ba", "1a", 0.4715, 0.4784, 0.9981], ["Ba", "1a", 0.6008, 0.0655, 0.2035], ["Ba", "1a", 0.7262, 0.2461, 0.4979], ["Ba", "1a", 0.8286, 0.8477, 0.7054], ["Bi", "1a", 0.1631, 0.1576, 0.3516], ["Bi", "1a", 0.413, 0.9102, 0.8515], ["Bi", "1a", 0.6667, 0.6575, 0.3515], ["Bi", "1a", 0.916, 0.408, 0.8518], ["O", "1a", 0.0535, 0.4441, 0.023], ["O", "1a", 0.0491, 0.0437, 0.1922], ["O", "1a", 0.1678, 0.1463, 0.8376], ["O", "1a", 0.1688, 0.6629, 0.84], ["O", "1a", 0.2688, 0.275, 0.5112], ["O", "1a", 0.3658, 0.8406, 0.6916], ["O", "1a", 0.3941, 0.3863, 0.3307], ["O", "1a", 0.4061, 0.9184, 0.3534], ["O", "1a", 0.4531, -0.003, 0.0111], ["O", "1a", 0.63, 0.6256, 0.1806], ["O", "1a", 0.6601, 0.1586, 0.8648], ["O", "1a", 0.6593, 0.6765, 0.8617], ["O", "1a", 0.7124, 0.6956, 0.5205], ["O", "1a", 0.7844, 0.2838, 0.683], ["O", "1a", 0.9218, 0.398, 0.3492], ["O", "1a", 0.9362, 0.9281, 0.3752]], "relaxed_in": "r²SCAN", "starting_structure": "a guess, made by putting other elements into another crystal's structure, and relaxing or resizing it with learned potentials"}, "ground_state": {"method": "r²SCAN", "program": "our DFT code", "energy_above_hull_meV_per_atom": 0, "magnetic_order": "none"}, "notes_on_the_results": {"notes": ["Charges from 0 to −2 were calculated, in a supercell of 112 atoms whose images lie 12.4 Å apart. There, at one mean-value k-point, away from Γ, VASP relaxed ten defect structures with PBEsol, and then, with r²SCAN, the best at each charge that the defect held. A relaxation stops, often at its first step in the second functional, once it is predicted to gain under 4 meV more in the first or 8 meV in the second, and that gain is counted. One that runs out of steps may have up to 50 meV left. The size correction (after Kumagai and Oba) uses a static permittivity of 20 to 31 by axis. Of three sites it is on the one that is lowest at a charge of −2, by 0.00 and 0.52 eV in PBEsol. Its other charges were started only there, and on another site its levels may differ. Of the 16 sites that O has, only three were calculated.", "VASP then ran HSE06 on one of the defect's structures and on the perfect cell, with the atoms held. Those are the states that were stable in r²SCAN or might become so, and the hybrid hasn't tested any other charge. The valence-band top is the perfect cell's highest level, moved by r²SCAN's step from its k-point to the true top, and the gap of 0.7 eV is HSE06's by our DFT code. These values leave out spin–orbit coupling, which narrows the ground state's gap by 0.06 eV.", "The defect is neutral at every Fermi level, with no level found in the gap. No positive state was found to be stable in the gap. No negative state was found to be stable in the gap.", "Counting from the valence-band top, the study from r²SCAN's energies, in the same gap, has no level in the gap.", "At a charge of 0, it has 2 O at 1.31 Å, where O had 2 Bi at 2.12 to 2.27 Å (of which 2 Bi are now 2.74 to 3.83 Å away), and lies 2.5 Å off the site, and one O atom has moved 2.0 Å off its site.", "At a charge of 0, HSE06 leaves a force of 0.8 eV/Å, net of any in the perfect cell, on an atom, so that state might gain up to some tenths of an eV by relaxing.", "No run was made at a positive charge, since the search stops where PBEsol shows no level of the defect's own for more holes, so such a state isn't ruled out.", "At a charge of 0 it has moved so far that it is really an interstitial beside a vacancy. Only the nearest neighbours are listed, so longer bonds may be left out.", "The remaining notes are on the crystal's structure and ground state.", "In r²SCAN, a gap as narrow as this crystal's is often half the real one, or less."]}, "run_times": {"this_property": ["Our DFT code, r²SCAN single point (28 atoms, 24 k-points): 12 s on 16 vCPUs (AMD EPYC).", "Our DFT code, HSE06 single point with band energies (28 atoms, 32 k-points, bands at 4 k-points): 8.2 min on 32 vCPUs (AMD EPYC).", "Our DFT code, r²SCAN single point with band energies (28 atoms, 50 k-points, bands at 4 k-points): 29 s on 16 vCPUs (AMD EPYC).", "Our DFT code, r²SCAN DFPT Γ-point phonons, permittivity and Born charges with their ground state (28 atoms, 50 k-points, 147-point k-mesh for the density and further k-points of its own for the field's response): 24 min on 16 vCPUs (AMD EPYC).", "pydefect, finite-size charge corrections, 9 runs: 2 to 4 s each on 4 vCPUs (AMD EPYC), summing to 24 s.", "Its runs, timed or not, include those on the perfect crystal, and the semilocal search for the defect's structures."]}}